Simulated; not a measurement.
{"reaction": "GeMe3(OCH2CF3) → GeMe3 + OCH2CF3", "what": "Loss of OCH2CF3 from trimethyl(2,2,2-trifluoroethoxy)germane as a radical, in the gas", "ligands": {"Me": "methyl", "OCH2CF3": "2,2,2-trifluoroethoxo"}, "about": "Each species is calculated as one uncharged molecule in vacuum, in its lowest form found, whatever its form in a real solid, liquid or vapour. Molecules are chosen to fill series, and some have never been made.", "series": ["Loss of OCH2CF3 from MMe3(OCH2CF3) as a radical, in the gas", "Loss of X from GeMe3X as a radical, in the gas"], "method": {"program": "The DFT code, in Gaussian basis sets, with all electrons and scalar relativity (X2C).", "structures": "Shapes, conformers and spins were searched with the learned potential OrbMol-v2. The lowest few of each spin were then relaxed in PBE0-D3(BJ), which also gave the harmonic vibrations. That used x2c-TZVPPall on C and H, and the energies' basis on other atoms.", "energies": "Single points on those structures, each with a search for lower electronic states, in x2c-TZVPPall (quadruple zeta from K on) with added diffuse functions, and with no counterpoise correction. Open shells are unrestricted, and so is a singlet where that lowers it. Each species has the spin that is lowest in ωB97M-V, which is the main method. ωB97M(2) is a double hybrid.", "CCSD(T)": "On restricted Hartree–Fock orbitals, in x2c-TZVPPall, plus MP2's change on going to x2c-QZVPPall with added diffuse functions. Hf to Hg instead have cc-pwCVTZ-PP and cc-pwCVQZ-PP, with core potentials. The valence is correlated, with any shells just under it, and the rest is frozen. It isn't extrapolated to a complete basis.", "thermal_terms": "An ideal gas at 1 bar, of rigid rotors with PBE0-D3(BJ)'s unscaled harmonic vibrations. The entropy of modes under about 100 cm⁻¹ is damped by Grimme's formula. Only one conformer counts, so entropies and free energies of floppy molecules are rough. All the methods share these terms, and the spin–orbit shift.", "charges_and_bond_orders": "Intrinsic charges and spin populations come from the DFT code's own form of intrinsic atomic orbitals, and bond orders are Wiberg–Mayer indices in similar orbitals.", "spin_orbit_coupling": "Only degenerate radicals' first-order lowering is counted, from their PBE0 orbitals, or for a free atom from the DFT code's built-in PBE atom."}, "check_against_measurements": "This reaction counts as unchecked, as the check had too few cases like it. On 36 measured main-group bond enthalpies (nearly all to H, halogens or alkyls, and none of them to Ga or In), ωB97M-V is off by a mean of 10 kJ/mol (3.1%), and passes the marks that were set beforehand.", "check_of_the_search": "Of 139 random reactions that were searched again, with 2.5 times the effort and other random starts, 0 of 263 species and 2 of 32 saddles came out over 4 kJ/mol lower. The largest fall in a barrier was 41 kJ/mol (13%). The reaction enthalpies moved by a mean of 0.1 kJ/mol (0.04%). That leaves out 1 whose repeat hadn't ended.", "products_less_reactants": {"enthalpy_at_298_K_kJ_per_mol": {"ωB97M-V": 404.2, "PBE0-D3(BJ)": 385.7, "r²SCAN-D4": 381.5, "ωB97M(2)": 414.6, "CCSD(T)": 416.8}, "agreement": "The 5 values agree on its sign. They span 35 kJ/mol, or 9% of ωB97M-V's.", "its_parts_kJ_per_mol": {"ωB97M-V electronic energy": 419.0, "spin–orbit shift": 0.0, "PBE0-D3(BJ) zero-point energy": -16.0, "heating to 298 K": 1.3}, "PBE0-D3(BJ)_entropy_at_298_K_J_per_mol_K": 189, "ωB97M-V_Gibbs_energy_at_1_bar_kJ_per_mol": {"298 K": 348, "500 K": 308, "700 K": 267}, "D3(BJ)_dispersion's_part_of_PBE0's_value_kJ_per_mol": 12.6}, "the_broken_bond_in_PBE0-D3(BJ)": {"ligand": "OCH2CF3", "distances_Å": {"Ge–O": 1.811}, "bond_order": 0.71, "relaxed_force_constant_N_per_m": 314, "ligand's_intrinsic_charge_e": -0.48, "ligand's_Bader_charge_e": -0.7, "electronic_energy_to_part_the_unrelaxed_fragments_kJ_per_mol": 408, "their_relaxation_afterwards_kJ_per_mol": {"the rest": -4, "the ligand": -5}}, "ceilings_on_the_rate": {"method": "A rough ceiling, as no path was searched: the equilibrium constant, times the rate at which the two products would rejoin if every collision of hard spheres 5 Å across did so, and at most kT/h. A barrier to rejoining, a change of spin or the need to line up makes the real rate lower, perhaps by powers of ten. It's the forward rate alone, in the high-pressure limit, so a small molecule at a reactor's pressure can be far slower, and a surface far faster. The rates aren't checked against measurements, and an error of 10 kJ/mol changes one 8-fold at 300 °C. The methods share their entropies, whose error can be tenfold too, and isn't in the spread.", "200 °C": {"log10_of_the_rate_per_s": {"ωB97M-V": -24.8, "PBE0-D3(BJ)": -22.8, "r²SCAN-D4": -22.3, "ωB97M(2)": -26.0, "CCSD(T)": -26.2}, "spread_across_methods_in_powers_of_ten": 3.9, "in_ωB97M-V": {"set_by": "the products' parting", "ΔH_kJ_per_mol": 403, "log10_of_the_prefactor_of_exp(−ΔH/RT)_per_s": 19.7}}, "300 °C": {"log10_of_the_rate_per_s": {"ωB97M-V": -17.0, "PBE0-D3(BJ)": -15.3, "r²SCAN-D4": -15.0, "ωB97M(2)": -18.0, "CCSD(T)": -18.2}, "spread_across_methods_in_powers_of_ten": 3.2, "in_ωB97M-V": {"set_by": "the products' parting", "ΔH_kJ_per_mol": 402, "log10_of_the_prefactor_of_exp(−ΔH/RT)_per_s": 19.6}}, "400 °C": {"log10_of_the_rate_per_s": {"ωB97M-V": -11.5, "PBE0-D3(BJ)": -10.1, "r²SCAN-D4": -9.8, "ωB97M(2)": -12.3, "CCSD(T)": -12.5}, "spread_across_methods_in_powers_of_ten": 2.7, "in_ωB97M-V": {"set_by": "the products' parting", "ΔH_kJ_per_mol": 401, "log10_of_the_prefactor_of_exp(−ΔH/RT)_per_s": 19.6}}}, "species": [{"species": "GeMe3(OCH2CF3)", "name": "trimethyl(2,2,2-trifluoroethoxy)germane", "formula": "C5H11F3GeO", "spin": "singlet", "starts_relaxed": {"by the learned potential": 32, "by DFT, until clearly higher": 3}, "in_PBE0-D3(BJ)": {"bonds_to_the_centre": [{"ligand": "Me", "count": 3, "distances_Å": {"Ge–C": 1.943}, "bond_order": 0.9, "relaxed_force_constant_N_per_m": 261, "ligand's_intrinsic_charge_e": -0.25}, {"ligand": "OCH2CF3", "count": 1, "distances_Å": {"Ge–O": 1.811}, "bond_order": 0.71, "relaxed_force_constant_N_per_m": 314, "ligand's_intrinsic_charge_e": -0.48}], "angles_degrees": {"C–Ge–C": [112, 113], "C–Ge–O": [103, 107, 108]}, "centre's_charge_e": {"intrinsic": 1.21, "Bader": 1.82}, "dipole_moment_D": 2.85, "highest_filled_level_eV": -7.76, "orbital_gap_eV": 7.4, "zero_point_energy_kJ_per_mol": 414.2, "entropy_at_298_K_J_per_mol_K": 488, "strongest_harmonic_infrared_bands_[cm⁻¹,km/mol]": [[841, 130], [1181, 410], [1199, 244], [1302, 112], [1328, 88]], "atoms_Å": "Ge 0.000 0.000 0.000; C -0.815 0.607 1.656; H -0.098 0.479 2.469; H -1.083 1.662 1.600; H -1.704 0.022 1.892; C 1.514 1.080 -0.545; H 1.251 2.136 -0.546; H 2.353 0.921 0.133; H 1.819 0.793 -1.552; C 0.429 -1.888 0.027; H 1.239 -2.086 0.731; H 0.745 -2.206 -0.966; H -0.444 -2.471 0.321; F -1.228 2.952 -0.869; C -2.089 2.332 -1.698; F -1.571 2.405 -2.925; F -3.226 3.043 -1.690; C -2.359 0.904 -1.262; O -1.237 0.103 -1.319; H -2.810 0.969 -0.263; H -3.120 0.513 -1.944"}}, {"species": "GeMe3", "name": "trimethylgermanium", "formula": "C3H9Ge", "spin": "doublet", "⟨S²⟩_in_ωB97M-V": 0.751, "starts_relaxed": {"by the learned potential": 16, "by DFT, until clearly higher": 1}, "in_PBE0-D3(BJ)": {"bonds_to_the_centre": [{"ligand": "Me", "count": 3, "distances_Å": {"Ge–C": 1.962}, "bond_order": 0.94, "relaxed_force_constant_N_per_m": 238, "ligand's_intrinsic_charge_e": -0.24}], "angles_degrees": {"C–Ge–C": [110]}, "centre's_charge_e": {"intrinsic": 0.71, "Bader": 1.12}, "centre's_intrinsic_spin_population": 0.85, "dipole_moment_D": 0.63, "highest_filled_level_eV": -5.24, "orbital_gap_eV": 3.33, "zero_point_energy_kJ_per_mol": 285.1, "entropy_at_298_K_J_per_mol_K": 354, "strongest_harmonic_infrared_bands_[cm⁻¹,km/mol]": [[592, 64], [840, 120], [3043, 33], [3132, 24], [3158, 20]], "atoms_Å": "Ge 0.000 0.000 0.000; C 1.305 0.403 -1.408; H 0.815 0.469 -2.379; H 1.784 1.363 -1.193; H 2.074 -0.368 -1.454; C -1.364 1.409 0.058; H -0.885 2.368 0.274; H -2.096 1.201 0.838; H -1.881 1.484 -0.898; C 0.912 -0.106 1.733; H 1.391 0.853 1.950; H 1.676 -0.882 1.718; H 0.201 -0.328 2.529"}}, {"species": "OCH2CF3", "name": "2,2,2-trifluoroethoxyl radical", "formula": "C2H2F3O", "smiles": "[O]CC(F)(F)F", "spin": "doublet", "⟨S²⟩_in_ωB97M-V": 0.754}], "run_times": ["search over shapes, conformers and spins, with the learned potential OrbMol-v2, 3 runs (8 to 21 atoms): 25 to 166 s each on 4 vCPUs (AMD EPYC, Intel Xeon).", "PBE0-D3(BJ) relaxations and vibrations, in the DFT code (21 atoms): 400 s on 8 vCPUs (AMD EPYC).", "single points in four functionals, with PBE0's charges and bond orders, in the DFT code (21 atoms): 173 s on 8 vCPUs (AMD EPYC).", "PBE0-D3(BJ) relaxations and vibrations, in the DFT code, 2 runs (8 to 13 atoms): 67 to 200 s each on 4 vCPUs (AMD EPYC).", "single points in four functionals, with PBE0's charges and bond orders, in the DFT code, 2 runs (8 to 13 atoms): 63 to 88 s each on 4 vCPUs (AMD EPYC).", "CCSD(T) in a triple-zeta basis, and MP2 in a quadruple-zeta one, in the DFT code (21 atoms): 24 s on one H200.", "CCSD(T) in a triple-zeta basis, and MP2 in a quadruple-zeta one, in the DFT code (13 atoms): 96 s on 16 vCPUs (AMD EPYC).", "CCSD(T) in a triple-zeta basis, and MP2 in a quadruple-zeta one, in the DFT code (8 atoms): 290 s on 8 vCPUs (AMD EPYC).", "PBE0-D3(BJ) single points of the two unrelaxed fragments, in the DFT code (8 atoms): 11 s on 8 vCPUs (AMD EPYC)."]}